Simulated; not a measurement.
{"material": "amorphous Ga₀.₇La₀.₃O₁.₅ on 4H-SiC", "family": "amorphous insulators on GaN and silicon carbide", "design": {"channel": "4H-SiC", "host": "Ga", "guest": "La", "share": 0.3, "nitrogen": 0}, "what": "one periodic stack of amorphous Ga₀.₇La₀.₃O₁.₅ and 4H-SiC(0001), with two interfaces", "formula": "Ga28La12C120H24O72Si120", "method": "Quenched from the melt with the learned potential PET-MAD, and partly relaxed in r²SCAN with the channel's inner planes held. The barriers use this stack's line-up, HSE06 edges for the channel, and dielectric-dependent PBE0 edges for the vibrating glass. The channel is two mirrored halves, whose backs are capped with hydrogen and face each other across a gap.", "check_against_measurements": {"summary": "Barriers for holes were compared with 18 photoemission values from three groups, mostly of simple oxides on GaN. A change of insulator within one group's values was 0.63 eV off, against 1.03 eV for predicting no change, but among the metal oxides alone it was hardly better than predicting no change. Barriers for electrons failed the same check (1.6 eV off, no better than no change), and oxynitrides, the interface's own dipole and the other properties are unchecked.", "properties": {"barrier for holes": {"bar": "missed, with an error in a change of 0.63 eV, where 0.5 was allowed and predicting no change gives 1.03", "least_change_taken_as_resolved": "0.65 eV"}}, "failed": {"barrier for electrons": "an error in a change of 1.63 eV, against a bar of 0.50 and 1.60 for predicting no change"}}, "known_limit": "Against 12 measured cases on GaN and SiC, ten of this method's conduction edges were within about 0.8 eV, as often high as low. MgO's was about 3 eV too low, and that of an oxide of Al and Ti 1.5 eV too high. So a change in the barrier for electrons between insulators was no better than predicting none.", "caveats": ["By our own rule, a cell is partly crystallised if its cations' strongest Bragg peak is over half a perfect crystal's. Glassy ones have 0.15 to 0.4 of it, and some lie between.", "The hybrid's gaps of these glasses can miss those of real films by about 2 eV either way. Silica's is 9.9 eV against a measured 8.9 (Afanas'ev and Stesmans, 2000), and MgO's barriers on GaN are 2.3 eV for holes and 0.1 for electrons, against a measured 1.2 and 2.8 (Supardan and colleagues, 2019)."], "quench_ps": 13.8, "partly_crystallised": false, "strongest_bragg_peak_of_the_cations": 0.331, "barriers_ev": {"electrons": 0.24, "holes": 1.689}, "r2scan_gap_at_one_k_point_ev": 2.51, "largest_force_left_ev_angstrom": 0.068, "structure_from_learned_potential": {"lattice_angstrom": [[9.228, 5.328, 0.0], [-9.228, 5.328, 0.0], [0.0, 0.0, 45.67]], "sites_fractional": [["Si", 0.9999, 0.4968, 0.6004], ["Si", 0.1618, 0.8297, 0.6015], ["Si", 0.999, 0.0003, 0.5987], ["Si", 0.1638, 0.3314, 0.599], ["Si", 0.3386, 0.6681, 0.6022], ["Si", 0.3325, 0.1668, 0.5985], ["Si", 0.4991, 0.4983, 0.6005], ["Si", 0.6691, 0.836, 0.6001], ["Si", 0.4981, 0.004, 0.5995], ["Si", 0.667, 0.335, 0.5999], ["Si", 0.8308, 0.6667, 0.6003], ["Si", 0.8283, 0.164, 0.5982], ["C", 0.1688, 0.6658, 0.5881], ["C", 0.3284, 0.9975, 0.5866], ["C", 0.1669, 0.1672, 0.5858], ["C", 0.3322, 0.4998, 0.5873], ["C", 0.5004, 0.8357, 0.5874], ["C", 0.4993, 0.333, 0.5861], ["C", 0.6643, 0.6662, 0.5866], ["C", 0.833, 0.9997, 0.5855], ["C", 0.6642, 0.1674, 0.5854], ["C", 0.8346, 0.5008, 0.587], ["C", 0.9987, 0.8326, 0.5864], ["C", 0.9983, 0.3313, 0.5857], ["Si", 0.1673, 0.6666, 0.5456], ["Si", 0.3321, 0.9992, 0.5449], ["Si", 0.1668, 0.1669, 0.5444], ["Si", 0.3331, 0.5004, 0.5452], ["Si", 0.4998, 0.8335, 0.5453], ["Si", 0.5, 0.3334, 0.5447], ["Si", 0.6662, 0.6666, 0.5451], ["Si", 0.833, 0.9995, 0.5444], ["Si", 0.666, 0.1668, 0.5445], ["Si", 0.8337, 0.5001, 0.5452], ["Si", 0.9998, 0.8329, 0.545], ["Si", 0.9998, 0.3332, 0.5445], ["C", 0.1667, 0.5, 0.5313], ["C", 0.3333, 0.8333, 0.5313], ["C", 0.1667, 1.0, 0.5313], ["C", 0.3333, 0.3333, 0.5313], ["C", 0.5, 0.6667, 0.5313], ["C", 0.5, 0.1667, 0.5313], ["C", 0.6667, 0.5, 0.5313], ["C", 0.8333, 0.8333, 0.5313], ["C", 0.6667, 1.0, 0.5313], ["C", 0.8333, 0.3333, 0.5313], ["C", 0.0, 0.6667, 0.5313], ["C", 0.0, 0.1667, 0.5313], ["Si", 0.1667, 0.5, 0.4898], ["Si", 0.3333, 0.8333, 0.4898], ["Si", 0.1667, 1.0, 0.4898], ["Si", 0.3333, 0.3333, 0.4898], ["Si", 0.5, 0.6667, 0.4898], ["Si", 0.5, 0.1667, 0.4898], ["Si", 0.6667, 0.5, 0.4898], ["Si", 0.8333, 0.8333, 0.4898], ["Si", 0.6667, 1.0, 0.4898], ["Si", 0.8333, 0.3333, 0.4898], ["Si", 0.0, 0.6667, 0.4898], ["Si", 0.0, 0.1667, 0.4898], ["C", 0.1667, 0.6667, 0.476], ["C", 0.3333, 0.0, 0.476], ["C", 0.1667, 0.1667, 0.476], ["C", 0.3333, 0.5, 0.476], ["C", 0.5, 0.8333, 0.476], ["C", 0.5, 0.3333, 0.476], ["C", 0.6667, 0.6667, 0.476], ["C", 0.8333, 0.0, 0.476], ["C", 0.6667, 0.1667, 0.476], ["C", 0.8333, 0.5, 0.476], ["C", 0.0, 0.8333, 0.476], ["C", 0.0, 0.3333, 0.476], ["Si", 0.1667, 0.6667, 0.4346], ["Si", 0.3333, 0.0, 0.4346], ["Si", 0.1667, 0.1667, 0.4346], ["Si", 0.3333, 0.5, 0.4346], ["Si", 0.5, 0.8333, 0.4346], ["Si", 0.5, 0.3333, 0.4346], ["Si", 0.6667, 0.6667, 0.4346], ["Si", 0.8333, 0.0, 0.4346], ["Si", 0.6667, 0.1667, 0.4346], ["Si", 0.8333, 0.5, 0.4346], ["Si", 0.0, 0.8333, 0.4346], ["Si", 0.0, 0.3333, 0.4346], ["C", 1.0, 0.5, 0.421], ["C", 0.1667, 0.8333, 0.421], ["C", 0.0, 0.0, 0.421], ["C", 0.1667, 0.3333, 0.421], ["C", 0.3333, 0.6667, 0.421], ["C", 0.3333, 0.1667, 0.421], ["C", 0.5, 0.5, 0.421], ["C", 0.6667, 0.8333, 0.421], ["C", 0.5, 1.0, 0.421], ["C", 0.6667, 0.3333, 0.421], ["C", 0.8333, 0.6667, 0.421], ["C", 0.8333, 0.1667, 0.421], ["Si", 1.0, 0.5, 0.3795], ["Si", 0.1667, 0.8333, 0.3795], ["Si", 0.0, 0.0, 0.3795], ["Si", 0.1667, 0.3333, 0.3795], ["Si", 0.3333, 0.6667, 0.3795], ["Si", 0.3333, 0.1667, 0.3795], ["Si", 0.5, 0.5, 0.3795], ["Si", 0.6667, 0.8333, 0.3795], ["Si", 0.5, 1.0, 0.3795], ["Si", 0.6667, 0.3333, 0.3795], ["Si", 0.8333, 0.6667, 0.3795], ["Si", 0.8333, 0.1667, 0.3795], ["C", 0.1667, 0.6667, 0.3657], ["C", 0.3333, 0.0, 0.3657], ["C", 0.1667, 0.1667, 0.3657], ["C", 0.3333, 0.5, 0.3657], ["C", 0.5, 0.8333, 0.3657], ["C", 0.5, 0.3333, 0.3657], ["C", 0.6667, 0.6667, 0.3657], ["C", 0.8333, 0.0, 0.3657], ["C", 0.6667, 0.1667, 0.3657], ["C", 0.8333, 0.5, 0.3657], ["C", 0.0, 0.8333, 0.3657], ["C", 0.0, 0.3333, 0.3657], ["H", 0.1667, 0.6667, 0.3423], ["H", 0.3333, 0.0, 0.3423], ["H", 0.1667, 0.1667, 0.3423], ["H", 0.3333, 0.5, 0.3423], ["H", 0.5, 0.8333, 0.3423], ["H", 0.5, 0.3333, 0.3423], ["H", 0.6667, 0.6667, 0.3423], ["H", 0.8333, 0.0, 0.3423], ["H", 0.6667, 0.1667, 0.3423], ["H", 0.8333, 0.5, 0.3423], ["H", 0.0, 0.8333, 0.3423], ["H", 0.0, 0.3333, 0.3423], ["Si", 0.9926, 0.5014, 0.997], ["Si", 0.1657, 0.8369, 0.9979], ["Si", 0.002, 0.0019, 0.0001], ["Si", 0.1642, 0.3357, 0.0013], ["Si", 0.3307, 0.6659, 0.9973], ["Si", 0.3334, 0.171, 0.0028], ["Si", 0.5001, 0.5024, 0.0018], ["Si", 0.6667, 0.8374, 0.0005], ["Si", 0.5002, 0.0019, 0.9998], ["Si", 0.6655, 0.3337, 0.9994], ["Si", 0.8319, 0.6709, 0.9993], ["Si", 0.8331, 0.1694, 0.9998], ["C", 0.1636, 0.6676, 0.0111], ["C", 0.3328, 0.0017, 0.0134], ["C", 0.1659, 0.1689, 0.0145], ["C", 0.3327, 0.5023, 0.0139], ["C", 0.4974, 0.8336, 0.0128], ["C", 0.5008, 0.3358, 0.0145], ["C", 0.6659, 0.6699, 0.0137], ["C", 0.8347, 0.0027, 0.0139], ["C", 0.666, 0.1675, 0.0135], ["C", 0.8306, 0.5025, 0.0129], ["C", 0.0005, 0.8347, 0.0131], ["C", 0.998, 0.3379, 0.013], ["Si", 0.1657, 0.6666, 0.0539], ["Si", 0.3331, 0.9997, 0.0552], ["Si", 0.1662, 0.1668, 0.0557], ["Si", 0.3332, 0.5009, 0.0552], ["Si", 0.4992, 0.8331, 0.0547], ["Si", 0.5005, 0.3338, 0.0557], ["Si", 0.6667, 0.6673, 0.0553], ["Si", 0.8336, 0.0005, 0.0552], ["Si", 0.6666, 0.1667, 0.055], ["Si", 0.8333, 0.5005, 0.0546], ["Si", 0.0002, 0.8332, 0.0548], ["Si", 0.9994, 0.3346, 0.0548], ["C", 0.1667, 0.5, 0.0688], ["C", 0.3333, 0.8333, 0.0688], ["C", 0.1667, 1.0, 0.0688], ["C", 0.3333, 0.3333, 0.0688], ["C", 0.5, 0.6667, 0.0688], ["C", 0.5, 0.1667, 0.0688], ["C", 0.6667, 0.5, 0.0688], ["C", 0.8333, 0.8333, 0.0688], ["C", 0.6667, 1.0, 0.0688], ["C", 0.8333, 0.3333, 0.0688], ["C", 0.0, 0.6667, 0.0688], ["C", 0.0, 0.1667, 0.0688], ["Si", 0.1667, 0.5, 0.1103], ["Si", 0.3333, 0.8333, 0.1103], ["Si", 0.1667, 1.0, 0.1103], ["Si", 0.3333, 0.3333, 0.1103], ["Si", 0.5, 0.6667, 0.1103], ["Si", 0.5, 0.1667, 0.1103], ["Si", 0.6667, 0.5, 0.1103], ["Si", 0.8333, 0.8333, 0.1103], ["Si", 0.6667, 1.0, 0.1103], ["Si", 0.8333, 0.3333, 0.1103], ["Si", 0.0, 0.6667, 0.1103], ["Si", 0.0, 0.1667, 0.1103], ["C", 0.1667, 0.6667, 0.1241], ["C", 0.3333, 0.0, 0.1241], ["C", 0.1667, 0.1667, 0.1241], ["C", 0.3333, 0.5, 0.1241], ["C", 0.5, 0.8333, 0.1241], ["C", 0.5, 0.3333, 0.1241], ["C", 0.6667, 0.6667, 0.1241], ["C", 0.8333, 0.0, 0.1241], ["C", 0.6667, 0.1667, 0.1241], ["C", 0.8333, 0.5, 0.1241], ["C", 0.0, 0.8333, 0.1241], ["C", 0.0, 0.3333, 0.1241], ["Si", 0.1667, 0.6667, 0.1654], ["Si", 0.3333, 0.0, 0.1654], ["Si", 0.1667, 0.1667, 0.1654], ["Si", 0.3333, 0.5, 0.1654], ["Si", 0.5, 0.8333, 0.1654], ["Si", 0.5, 0.3333, 0.1654], ["Si", 0.6667, 0.6667, 0.1654], ["Si", 0.8333, 0.0, 0.1654], ["Si", 0.6667, 0.1667, 0.1654], ["Si", 0.8333, 0.5, 0.1654], ["Si", 0.0, 0.8333, 0.1654], ["Si", 0.0, 0.3333, 0.1654], ["C", 1.0, 0.5, 0.1791], ["C", 0.1667, 0.8333, 0.1791], ["C", 0.0, 0.0, 0.1791], ["C", 0.1667, 0.3333, 0.1791], ["C", 0.3333, 0.6667, 0.1791], ["C", 0.3333, 0.1667, 0.1791], ["C", 0.5, 0.5, 0.1791], ["C", 0.6667, 0.8333, 0.1791], ["C", 0.5, 1.0, 0.1791], ["C", 0.6667, 0.3333, 0.1791], ["C", 0.8333, 0.6667, 0.1791], ["C", 0.8333, 0.1667, 0.1791], ["Si", 1.0, 0.5, 0.2205], ["Si", 0.1667, 0.8333, 0.2205], ["Si", 0.0, 0.0, 0.2205], ["Si", 0.1667, 0.3333, 0.2205], ["Si", 0.3333, 0.6667, 0.2205], ["Si", 0.3333, 0.1667, 0.2205], ["Si", 0.5, 0.5, 0.2205], ["Si", 0.6667, 0.8333, 0.2205], ["Si", 0.5, 1.0, 0.2205], ["Si", 0.6667, 0.3333, 0.2205], ["Si", 0.8333, 0.6667, 0.2205], ["Si", 0.8333, 0.1667, 0.2205], ["C", 0.1667, 0.6667, 0.2343], ["C", 0.3333, 0.0, 0.2343], ["C", 0.1667, 0.1667, 0.2343], ["C", 0.3333, 0.5, 0.2343], ["C", 0.5, 0.8333, 0.2343], ["C", 0.5, 0.3333, 0.2343], ["C", 0.6667, 0.6667, 0.2343], ["C", 0.8333, 0.0, 0.2343], ["C", 0.6667, 0.1667, 0.2343], ["C", 0.8333, 0.5, 0.2343], ["C", 0.0, 0.8333, 0.2343], ["C", 0.0, 0.3333, 0.2343], ["H", 0.1667, 0.6667, 0.2578], ["H", 0.3333, 0.0, 0.2578], ["H", 0.1667, 0.1667, 0.2578], ["H", 0.3333, 0.5, 0.2578], ["H", 0.5, 0.8333, 0.2578], ["H", 0.5, 0.3333, 0.2578], ["H", 0.6667, 0.6667, 0.2578], ["H", 0.8333, 0.0, 0.2578], ["H", 0.6667, 0.1667, 0.2578], ["H", 0.8333, 0.5, 0.2578], ["H", 0.0, 0.8333, 0.2578], ["H", 0.0, 0.3333, 0.2578], ["O", 0.813, 0.8381, 0.8589], ["Ga", 0.7931, 0.4159, 0.9353], ["La", 0.1291, 0.4661, 0.9225], ["O", 0.0218, 0.6861, 0.6934], ["Ga", 0.9378, 0.7523, 0.838], ["O", 0.2937, 0.3579, 0.9121], ["O", 0.1714, 0.3355, 0.9655], ["Ga", 0.9726, 0.6346, 0.7751], ["O", 0.6727, 0.8467, 0.6358], ["O", 0.4824, 0.6447, 0.843], ["O", 0.4765, 0.5084, 0.7844], ["O", 0.1518, 0.764, 0.756], ["Ga", 0.8808, 0.8756, 0.7755], ["La", 0.1702, 0.6136, 0.6783], ["La", 0.0905, 0.177, 0.8296], ["O", 0.694, 0.1811, 0.7479], ["O", 0.7954, 0.0384, 0.687], ["Ga", 0.8916, 0.3176, 0.8686], ["O", 0.596, 0.9464, 0.8737], ["O", 0.1468, 0.3122, 0.636], ["O", 0.3636, 0.9954, 0.8461], ["O", 0.8352, 0.1649, 0.9639], ["Ga", 0.5395, 0.1908, 0.7323], ["La", 0.0451, 0.9008, 0.906], ["O", 0.8501, 0.6957, 0.7611], ["O", 0.7357, 0.5881, 0.8351], ["O", 0.3212, 0.0285, 0.9093], ["Ga", 0.0698, 0.4005, 0.7768], ["O", 0.6588, 0.3347, 0.6355], ["O", 0.1413, 0.3523, 0.7444], ["O", 0.5105, 0.3433, 0.7399], ["Ga", 0.666, 0.6151, 0.9404], ["O", 0.7577, 0.8864, 0.7452], ["O", 0.8068, 0.342, 0.8358], ["O", 0.6333, 0.0609, 0.8057], ["La", 0.5563, 0.9435, 0.6772], ["O", 0.5239, 0.2908, 0.8645], ["O", 0.5836, 0.6807, 0.9141], ["O", 0.3454, 0.5198, 0.6938], ["O", 0.3395, 0.8188, 0.7023], ["Ga", 0.1626, 0.1571, 0.6539], ["O", 0.6947, 0.815, 0.7977], ["O", 0.0031, 0.006, 0.9641], ["O", 0.948, 0.878, 0.6831], ["O", 0.6757, 0.848, 0.9643], ["O", 0.8952, 0.1508, 0.8588], ["Ga", 0.34, 0.833, 0.7421], ["Ga", 0.3295, 0.3364, 0.9489], ["O", 0.3292, 0.658, 0.9618], ["Ga", 0.5232, 0.9768, 0.8399], ["O", 0.6575, 0.3259, 0.964], ["Ga", 0.5043, 0.1935, 0.6541], ["Ga", 0.3511, 0.1195, 0.8721], ["O", 0.0061, 0.0112, 0.6346], ["O", 0.1486, 0.8156, 0.6375], ["O", 0.3301, 0.1695, 0.6361], ["La", 0.4848, 0.8222, 0.9241], ["Ga", 0.1994, 0.3488, 0.7075], ["O", 0.708, 0.5059, 0.9151], ["Ga", 0.3642, 0.5036, 0.8152], ["Ga", 0.4721, 0.6018, 0.6624], ["O", 0.0398, 0.0166, 0.7538], ["Ga", 0.9691, 0.3005, 0.6534], ["O", 0.923, 0.2146, 0.7877], ["Ga", 0.6699, 0.7237, 0.8327], ["Ga", 0.5622, 0.8763, 0.7888], ["O", 0.6173, 0.7317, 0.6867], ["Ga", 0.9788, 0.7515, 0.6604], ["La", 0.1193, 0.9286, 0.7201], ["O", 0.4041, 0.8201, 0.8141], ["O", 0.9718, 0.4931, 0.9608], ["La", 0.2011, 0.664, 0.8504], ["O", 0.4897, 0.0002, 0.9633], ["O", 0.9242, 0.4465, 0.7709], ["O", 0.2848, 0.6805, 0.8991], ["O", 0.0037, 0.4786, 0.6364], ["O", 0.4925, 0.4886, 0.6361], ["O", 0.8267, 0.672, 0.6357], ["Ga", 0.7586, 0.2522, 0.789], ["O", 0.9927, 0.9126, 0.8109], ["O", 0.1876, 0.1805, 0.6929], ["La", 0.2472, 0.9598, 0.7978], ["O", 0.3354, 0.1786, 0.9656], ["O", 0.4994, 0.494, 0.965], ["O", 0.1765, 0.8621, 0.9618], ["O", 0.2928, 0.1866, 0.7952], ["La", 0.8856, 0.1284, 0.7345], ["Ga", 0.3434, 0.0235, 0.9482], ["O", 0.82, 0.1622, 0.6339], ["O", 0.1966, 0.5016, 0.8055], ["O", 0.8266, 0.6801, 0.9636], ["O", 0.3746, 0.0234, 0.7477], ["O", 0.4705, 0.7843, 0.7548], ["O", 0.8634, 0.98, 0.9117], ["O", 0.5225, 0.1493, 0.6912], ["O", 0.3592, 0.6712, 0.6389], ["O", 0.8638, 0.3412, 0.908], ["O", 0.6162, 0.3183, 0.7969], ["Ga", 0.6617, 0.3834, 0.8352], ["O", 0.3108, 0.3612, 0.8425], ["La", 0.5991, 0.6471, 0.7405], ["Ga", 0.8452, 0.0117, 0.9497], ["Ga", 0.7829, 0.9786, 0.8762], ["O", 0.0444, 0.6963, 0.8127], ["O", 0.4928, 0.0245, 0.6352], ["O", 0.0347, 0.7503, 0.8709], ["La", 0.485, 0.4817, 0.8812], ["Ga", 0.4605, 0.3273, 0.7791], ["Ga", 0.7933, 0.8817, 0.6689], ["O", 0.0869, 0.4421, 0.8699], ["O", 0.16, 0.0721, 0.8686], ["O", 0.031, 0.3464, 0.6904]]}, "structure_after_r2scan": {"lattice_angstrom": [[9.228, 5.328, 0.0], [-9.228, 5.328, 0.0], [0.0, 0.0, 45.67]], "sites_fractional": [["Si", 0.0005, 0.4953, 0.6007], ["Si", 0.1628, 0.829, 0.6016], ["Si", 0.999, 0.999, 0.5989], ["Si", 0.1646, 0.3299, 0.5991], ["Si", 0.34, 0.667, 0.6025], ["Si", 0.3338, 0.1654, 0.5986], ["Si", 0.4996, 0.4965, 0.6006], ["Si", 0.67, 0.8348, 0.6005], ["Si", 0.4986, 0.0025, 0.5994], ["Si", 0.6674, 0.3335, 0.6002], ["Si", 0.8311, 0.6654, 0.6005], ["Si", 0.8281, 0.1625, 0.5986], ["C", 0.1695, 0.6647, 0.5884], ["C", 0.3292, 0.9965, 0.5865], ["C", 0.1677, 0.1659, 0.5859], ["C", 0.3327, 0.4985, 0.5874], ["C", 0.5014, 0.8346, 0.5875], ["C", 0.5001, 0.3318, 0.5861], ["C", 0.6648, 0.6651, 0.5868], ["C", 0.8333, 0.9988, 0.5856], ["C", 0.6648, 0.1664, 0.5854], ["C", 0.8352, 0.4997, 0.5872], ["C", 0.999, 0.8316, 0.5865], ["C", 0.9986, 0.33, 0.5859], ["Si", 0.1675, 0.6663, 0.5459], ["Si", 0.3321, 0.9989, 0.545], ["Si", 0.167, 0.1666, 0.5445], ["Si", 0.3331, 0.5001, 0.5454], ["Si", 0.5001, 0.8334, 0.5455], ["Si", 0.5001, 0.3332, 0.5449], ["Si", 0.6663, 0.6664, 0.5453], ["Si", 0.833, 0.9993, 0.5446], ["Si", 0.6662, 0.1667, 0.5446], ["Si", 0.8337, 0.4999, 0.5454], ["Si", 0.9998, 0.8328, 0.5451], ["Si", 0.9998, 0.3329, 0.5447], ["C", 0.1667, 0.5, 0.5313], ["C", 0.3333, 0.8333, 0.5313], ["C", 0.1667, 1.0, 0.5313], ["C", 0.3333, 0.3333, 0.5313], ["C", 0.5, 0.6667, 0.5313], ["C", 0.5, 0.1667, 0.5313], ["C", 0.6667, 0.5, 0.5313], ["C", 0.8333, 0.8333, 0.5313], ["C", 0.6667, 1.0, 0.5313], ["C", 0.8333, 0.3333, 0.5313], ["C", 0.0, 0.6667, 0.5313], ["C", 0.0, 0.1667, 0.5313], ["Si", 0.1667, 0.5, 0.4898], ["Si", 0.3333, 0.8333, 0.4898], ["Si", 0.1667, 1.0, 0.4898], ["Si", 0.3333, 0.3333, 0.4898], ["Si", 0.5, 0.6667, 0.4898], ["Si", 0.5, 0.1667, 0.4898], ["Si", 0.6667, 0.5, 0.4898], ["Si", 0.8333, 0.8333, 0.4898], ["Si", 0.6667, 1.0, 0.4898], ["Si", 0.8333, 0.3333, 0.4898], ["Si", 0.0, 0.6667, 0.4898], ["Si", 0.0, 0.1667, 0.4898], ["C", 0.1667, 0.6667, 0.476], ["C", 0.3333, 0.0, 0.476], ["C", 0.1667, 0.1667, 0.476], ["C", 0.3333, 0.5, 0.476], ["C", 0.5, 0.8333, 0.476], ["C", 0.5, 0.3333, 0.476], ["C", 0.6667, 0.6667, 0.476], ["C", 0.8333, 0.0, 0.476], ["C", 0.6667, 0.1667, 0.476], ["C", 0.8333, 0.5, 0.476], ["C", 0.0, 0.8333, 0.476], ["C", 0.0, 0.3333, 0.476], ["Si", 0.1667, 0.6667, 0.4346], ["Si", 0.3333, 0.0, 0.4346], ["Si", 0.1667, 0.1667, 0.4346], ["Si", 0.3333, 0.5, 0.4346], ["Si", 0.5, 0.8333, 0.4346], ["Si", 0.5, 0.3333, 0.4346], ["Si", 0.6667, 0.6667, 0.4346], ["Si", 0.8333, 0.0, 0.4346], ["Si", 0.6667, 0.1667, 0.4346], ["Si", 0.8333, 0.5, 0.4346], ["Si", 0.0, 0.8333, 0.4346], ["Si", 0.0, 0.3333, 0.4346], ["C", 1.0, 0.5, 0.421], ["C", 0.1667, 0.8333, 0.421], ["C", 0.0, 0.0, 0.421], ["C", 0.1667, 0.3333, 0.421], ["C", 0.3333, 0.6667, 0.421], ["C", 0.3333, 0.1667, 0.421], ["C", 0.5, 0.5, 0.421], ["C", 0.6667, 0.8333, 0.421], ["C", 0.5, 1.0, 0.421], ["C", 0.6667, 0.3333, 0.421], ["C", 0.8333, 0.6667, 0.421], ["C", 0.8333, 0.1667, 0.421], ["Si", 1.0, 0.5, 0.3795], ["Si", 0.1667, 0.8333, 0.3795], ["Si", 0.0, 0.0, 0.3795], ["Si", 0.1667, 0.3333, 0.3795], ["Si", 0.3333, 0.6667, 0.3795], ["Si", 0.3333, 0.1667, 0.3795], ["Si", 0.5, 0.5, 0.3795], ["Si", 0.6667, 0.8333, 0.3795], ["Si", 0.5, 1.0, 0.3795], ["Si", 0.6667, 0.3333, 0.3795], ["Si", 0.8333, 0.6667, 0.3795], ["Si", 0.8333, 0.1667, 0.3795], ["C", 0.1667, 0.6667, 0.3657], ["C", 0.3333, 0.0, 0.3657], ["C", 0.1667, 0.1667, 0.3657], ["C", 0.3333, 0.5, 0.3657], ["C", 0.5, 0.8333, 0.3657], ["C", 0.5, 0.3333, 0.3657], ["C", 0.6667, 0.6667, 0.3657], ["C", 0.8333, 0.0, 0.3657], ["C", 0.6667, 0.1667, 0.3657], ["C", 0.8333, 0.5, 0.3657], ["C", 0.0, 0.8333, 0.3657], ["C", 0.0, 0.3333, 0.3657], ["H", 0.1667, 0.6667, 0.3423], ["H", 0.3333, 0.0, 0.3423], ["H", 0.1667, 0.1667, 0.3423], ["H", 0.3333, 0.5, 0.3423], ["H", 0.5, 0.8333, 0.3423], ["H", 0.5, 0.3333, 0.3423], ["H", 0.6667, 0.6667, 0.3423], ["H", 0.8333, 0.0, 0.3423], ["H", 0.6667, 0.1667, 0.3423], ["H", 0.8333, 0.5, 0.3423], ["H", 0.0, 0.8333, 0.3423], ["H", 0.0, 0.3333, 0.3423], ["Si", 0.9939, 0.5003, 0.9971], ["Si", 0.1664, 0.8361, 0.9981], ["Si", 0.0029, 0.0009, 0.0004], ["Si", 0.1656, 0.3345, 0.0012], ["Si", 0.3316, 0.6649, 0.9975], ["Si", 0.3341, 0.1699, 0.0028], ["Si", 0.5013, 0.5014, 0.0021], ["Si", 0.6672, 0.836, 0.0005], ["Si", 0.5016, 0.0006, 0.0001], ["Si", 0.6666, 0.3325, 0.9995], ["Si", 0.8331, 0.6703, 0.9996], ["Si", 0.8338, 0.1671, 0.9996], ["C", 0.1646, 0.6669, 0.0112], ["C", 0.3339, 0.0012, 0.0135], ["C", 0.1668, 0.1681, 0.0146], ["C", 0.3335, 0.5013, 0.0139], ["C", 0.4982, 0.8325, 0.013], ["C", 0.5016, 0.3346, 0.0146], ["C", 0.6666, 0.6689, 0.014], ["C", 0.8351, 0.0013, 0.0141], ["C", 0.6673, 0.1666, 0.0136], ["C", 0.8317, 0.5017, 0.013], ["C", 0.0014, 0.8339, 0.0134], ["C", 0.9989, 0.3363, 0.0128], ["Si", 0.1658, 0.6664, 0.0538], ["Si", 0.3332, 0.9997, 0.0551], ["Si", 0.1663, 0.1667, 0.0556], ["Si", 0.3333, 0.5007, 0.0551], ["Si", 0.4994, 0.8328, 0.0547], ["Si", 0.5006, 0.3335, 0.0556], ["Si", 0.6667, 0.6671, 0.0553], ["Si", 0.8336, 0.0002, 0.0551], ["Si", 0.6669, 0.1665, 0.0549], ["Si", 0.8334, 0.5003, 0.0545], ["Si", 0.0003, 0.8329, 0.0548], ["Si", 0.9996, 0.3342, 0.0546], ["C", 0.1667, 0.5, 0.0688], ["C", 0.3333, 0.8333, 0.0688], ["C", 0.1667, 1.0, 0.0688], ["C", 0.3333, 0.3333, 0.0688], ["C", 0.5, 0.6667, 0.0688], ["C", 0.5, 0.1667, 0.0688], ["C", 0.6667, 0.5, 0.0688], ["C", 0.8333, 0.8333, 0.0688], ["C", 0.6667, 1.0, 0.0688], ["C", 0.8333, 0.3333, 0.0688], ["C", 0.0, 0.6667, 0.0688], ["C", 0.0, 0.1667, 0.0688], ["Si", 0.1667, 0.5, 0.1103], ["Si", 0.3333, 0.8333, 0.1103], ["Si", 0.1667, 1.0, 0.1103], ["Si", 0.3333, 0.3333, 0.1103], ["Si", 0.5, 0.6667, 0.1103], ["Si", 0.5, 0.1667, 0.1103], ["Si", 0.6667, 0.5, 0.1103], ["Si", 0.8333, 0.8333, 0.1103], ["Si", 0.6667, 1.0, 0.1103], ["Si", 0.8333, 0.3333, 0.1103], ["Si", 0.0, 0.6667, 0.1103], ["Si", 0.0, 0.1667, 0.1103], ["C", 0.1667, 0.6667, 0.1241], ["C", 0.3333, 0.0, 0.1241], ["C", 0.1667, 0.1667, 0.1241], ["C", 0.3333, 0.5, 0.1241], ["C", 0.5, 0.8333, 0.1241], ["C", 0.5, 0.3333, 0.1241], ["C", 0.6667, 0.6667, 0.1241], ["C", 0.8333, 0.0, 0.1241], ["C", 0.6667, 0.1667, 0.1241], ["C", 0.8333, 0.5, 0.1241], ["C", 0.0, 0.8333, 0.1241], ["C", 0.0, 0.3333, 0.1241], ["Si", 0.1667, 0.6667, 0.1654], ["Si", 0.3333, 0.0, 0.1654], ["Si", 0.1667, 0.1667, 0.1654], ["Si", 0.3333, 0.5, 0.1654], ["Si", 0.5, 0.8333, 0.1654], ["Si", 0.5, 0.3333, 0.1654], ["Si", 0.6667, 0.6667, 0.1654], ["Si", 0.8333, 0.0, 0.1654], ["Si", 0.6667, 0.1667, 0.1654], ["Si", 0.8333, 0.5, 0.1654], ["Si", 0.0, 0.8333, 0.1654], ["Si", 0.0, 0.3333, 0.1654], ["C", 1.0, 0.5, 0.1791], ["C", 0.1667, 0.8333, 0.1791], ["C", 0.0, 0.0, 0.1791], ["C", 0.1667, 0.3333, 0.1791], ["C", 0.3333, 0.6667, 0.1791], ["C", 0.3333, 0.1667, 0.1791], ["C", 0.5, 0.5, 0.1791], ["C", 0.6667, 0.8333, 0.1791], ["C", 0.5, 1.0, 0.1791], ["C", 0.6667, 0.3333, 0.1791], ["C", 0.8333, 0.6667, 0.1791], ["C", 0.8333, 0.1667, 0.1791], ["Si", 1.0, 0.5, 0.2205], ["Si", 0.1667, 0.8333, 0.2205], ["Si", 0.0, 0.0, 0.2205], ["Si", 0.1667, 0.3333, 0.2205], ["Si", 0.3333, 0.6667, 0.2205], ["Si", 0.3333, 0.1667, 0.2205], ["Si", 0.5, 0.5, 0.2205], ["Si", 0.6667, 0.8333, 0.2205], ["Si", 0.5, 1.0, 0.2205], ["Si", 0.6667, 0.3333, 0.2205], ["Si", 0.8333, 0.6667, 0.2205], ["Si", 0.8333, 0.1667, 0.2205], ["C", 0.1667, 0.6667, 0.2343], ["C", 0.3333, 0.0, 0.2343], ["C", 0.1667, 0.1667, 0.2343], ["C", 0.3333, 0.5, 0.2343], ["C", 0.5, 0.8333, 0.2343], ["C", 0.5, 0.3333, 0.2343], ["C", 0.6667, 0.6667, 0.2343], ["C", 0.8333, 0.0, 0.2343], ["C", 0.6667, 0.1667, 0.2343], ["C", 0.8333, 0.5, 0.2343], ["C", 0.0, 0.8333, 0.2343], ["C", 0.0, 0.3333, 0.2343], ["H", 0.1667, 0.6667, 0.2578], ["H", 0.3333, 0.0, 0.2578], ["H", 0.1667, 0.1667, 0.2578], ["H", 0.3333, 0.5, 0.2578], ["H", 0.5, 0.8333, 0.2578], ["H", 0.5, 0.3333, 0.2578], ["H", 0.6667, 0.6667, 0.2578], ["H", 0.8333, 0.0, 0.2578], ["H", 0.6667, 0.1667, 0.2578], ["H", 0.8333, 0.5, 0.2578], ["H", 0.0, 0.8333, 0.2578], ["H", 0.0, 0.3333, 0.2578], ["O", 0.8143, 0.8218, 0.8594], ["Ga", 0.7969, 0.4115, 0.9356], ["La", 0.1361, 0.4665, 0.9228], ["O", 0.0257, 0.6768, 0.6925], ["Ga", 0.9461, 0.7378, 0.8387], ["O", 0.305, 0.3615, 0.9121], ["O", 0.1753, 0.3341, 0.9653], ["Ga", 0.9883, 0.6197, 0.7753], ["O", 0.6758, 0.8438, 0.6363], ["O", 0.4939, 0.6348, 0.8427], ["O", 0.4906, 0.4974, 0.7844], ["O", 0.1652, 0.7402, 0.755], ["Ga", 0.9064, 0.8628, 0.7762], ["La", 0.174, 0.6037, 0.6782], ["La", 0.102, 0.1696, 0.8326], ["O", 0.7054, 0.1705, 0.7486], ["O", 0.7948, 0.0284, 0.6875], ["Ga", 0.9007, 0.3077, 0.8693], ["O", 0.6, 0.937, 0.8739], ["O", 0.1475, 0.3091, 0.6361], ["O", 0.3681, 0.9819, 0.8457], ["O", 0.8355, 0.159, 0.9638], ["Ga", 0.5511, 0.1792, 0.7326], ["La", 0.0499, 0.8877, 0.9069], ["O", 0.8529, 0.6701, 0.7646], ["O", 0.7439, 0.5732, 0.8358], ["O", 0.3326, 0.0176, 0.9097], ["Ga", 0.0827, 0.3833, 0.7774], ["O", 0.6603, 0.3313, 0.6358], ["O", 0.145, 0.3314, 0.744], ["O", 0.5229, 0.3314, 0.7403], ["Ga", 0.67, 0.6157, 0.9408], ["O", 0.8031, 0.8875, 0.745], ["O", 0.817, 0.3293, 0.8359], ["O", 0.6533, 0.0489, 0.8071], ["La", 0.5586, 0.9346, 0.676], ["O", 0.5358, 0.2784, 0.8658], ["O", 0.5841, 0.6761, 0.9145], ["O", 0.347, 0.5121, 0.6932], ["O", 0.3426, 0.8108, 0.7023], ["Ga", 0.1637, 0.1526, 0.6534], ["O", 0.7041, 0.7969, 0.7959], ["O", 0.0054, 0.0051, 0.9646], ["O", 0.956, 0.8738, 0.6832], ["O", 0.6765, 0.8455, 0.9644], ["O", 0.9036, 0.1395, 0.8612], ["Ga", 0.3548, 0.8173, 0.7426], ["Ga", 0.3347, 0.3369, 0.949], ["O", 0.3304, 0.6572, 0.9619], ["Ga", 0.5291, 0.9661, 0.8395], ["O", 0.6599, 0.3236, 0.9641], ["Ga", 0.5068, 0.189, 0.6542], ["Ga", 0.3605, 0.1065, 0.8724], ["O", 0.0045, 0.01, 0.6348], ["O", 0.1509, 0.8169, 0.6376], ["O", 0.3317, 0.1661, 0.6362], ["La", 0.4864, 0.8207, 0.9242], ["Ga", 0.2053, 0.34, 0.7069], ["O", 0.7131, 0.5045, 0.9161], ["Ga", 0.378, 0.4898, 0.8155], ["Ga", 0.4781, 0.5963, 0.6629], ["O", 0.0865, 0.9728, 0.7574], ["Ga", 0.9705, 0.2967, 0.6532], ["O", 0.9369, 0.1984, 0.7884], ["Ga", 0.6804, 0.7105, 0.8314], ["Ga", 0.5765, 0.8663, 0.7891], ["O", 0.6239, 0.7234, 0.6872], ["Ga", 0.9807, 0.7449, 0.6602], ["La", 0.1501, 0.9217, 0.717], ["O", 0.415, 0.8105, 0.8129], ["O", 0.9747, 0.492, 0.9609], ["La", 0.2123, 0.6544, 0.8498], ["O", 0.4915, 0.9969, 0.9637], ["O", 0.9366, 0.4299, 0.7725], ["O", 0.2854, 0.68, 0.8993], ["O", 0.0054, 0.4761, 0.6367], ["O", 0.4933, 0.4834, 0.6361], ["O", 0.8269, 0.6699, 0.636], ["Ga", 0.7741, 0.2412, 0.7912], ["O", 0.9993, 0.9024, 0.8134], ["O", 0.1928, 0.1722, 0.6923], ["La", 0.2504, 0.9519, 0.7958], ["O", 0.3375, 0.1772, 0.9655], ["O", 0.5028, 0.4935, 0.9654], ["O", 0.1783, 0.8617, 0.9621], ["O", 0.304, 0.1821, 0.7962], ["La", 0.8894, 0.1237, 0.7342], ["Ga", 0.3469, 0.0222, 0.9486], ["O", 0.8186, 0.1599, 0.6343], ["O", 0.2091, 0.4851, 0.8059], ["O", 0.8296, 0.6818, 0.964], ["O", 0.3904, 0.0088, 0.7481], ["O", 0.5001, 0.7857, 0.7532], ["O", 0.8644, 0.9646, 0.9121], ["O", 0.5241, 0.1395, 0.6912], ["O", 0.3636, 0.6699, 0.6392], ["O", 0.8705, 0.3407, 0.908], ["O", 0.6234, 0.2996, 0.7977], ["Ga", 0.6695, 0.3687, 0.8357], ["O", 0.3266, 0.3516, 0.8437], ["La", 0.6285, 0.6427, 0.7428], ["Ga", 0.8476, 0.0066, 0.9495], ["Ga", 0.7844, 0.9622, 0.8763], ["O", 0.0565, 0.6873, 0.8131], ["O", 0.4924, 0.0207, 0.6351], ["O", 0.0399, 0.7358, 0.8719], ["La", 0.5007, 0.4768, 0.8816], ["Ga", 0.4729, 0.3155, 0.7794], ["Ga", 0.799, 0.8747, 0.6692], ["O", 0.0964, 0.4322, 0.87], ["O", 0.1699, 0.0638, 0.8708], ["O", 0.0344, 0.3367, 0.6903]]}, "definitions": "The barrier for holes is the channel's valence edge less the insulator's, and that for electrons is the insulator's conduction edge less the channel's. By our own rule, the glass's valence edge passes over one filled level for every 20 anions, which in oxides usually puts it 0.2 to 0.7 eV under the highest, and with nitrogen can put it further. Its conduction edge passes over up to as many empty levels that are spread over fewer than ten atoms.", "run_times": ["r²SCAN and HSE06 on the channel's crystal (8 atoms): 8 s on 16 vCPUs (Intel Xeon).", "melt, quench and vibrations of the glass with PET-MAD, 6 runs (110 atoms): 2,266 to 2,457 s each on 4 vCPUs (AMD EPYC).", "r²SCAN relaxation of the glass in the DFT code, 6 runs (110 atoms): 172 to 294 s each on 16 vCPUs (AMD EPYC, Intel Xeon).", "levels of the glass in the DFT code, once with HSE06 and twice with dielectric-dependent PBE0, 6 runs (110 atoms): 344 to 837 s each on 16 vCPUs (AMD EPYC, Intel Xeon).", "melt and quench of the insulator on the channel with PET-MAD, 10 runs (280 atoms): 800 to 2,913 s each on 16 vCPUs (AMD EPYC).", "r²SCAN relaxation of the stack in the DFT code, 10 runs (376 atoms): 217 to 989 s each on 16 vCPUs (AMD EPYC, Intel Xeon)."]}